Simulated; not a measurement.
{"material": "rutile TiO₂ with 1 Si for Ti in 8 formula units, as a (110) film clamped to the lattice of IrO₂", "wanted": "its permittivity, soft modes and gap, as a capacitor's dielectric", "series": ["rutile TiO₂ with 1 M for Ti in 8 formula units, as a (110) film clamped to the lattice of IrO₂: M changes", "rutile TiO₂ with 1 Si for Ti in 8 formula units, as a (110) film clamped to the lattice of an electrode: the electrode changes", "rutile TiO₂ with 1 Si for Ti in 8 formula units, as a (hkl) film clamped to the lattice of IrO₂: the film's plane changes"], "method": "Plane-wave PAW DFT in VASP 6.6.1 (a patched build, r10), at 0 K and without spin, in a neutral periodic cell, Ti₇SiO₁₆. It has a cutoff of 600 eV, mostly the GW potentials, a correction for Pulay stress, and 16 k-points, moved a quarter of a step off Γ. The learned potential PET-MAD searched for distortions from 33 shaken starts, and PBEsol relaxed its lowest 2 minima and went on from the lowest. Each functional relaxed the atoms and the lattice itself, and went on downhill wherever a vibration at Γ was unstable, alone or with a strain, whose stiffness was taken from the learned potential. So only distortions with this cell's period were tried. The film is a bulk cell with no surfaces, which can stretch and shear out of its plane. Its strain is counted from the stress-free cell's lattice in the same functional, with the shear that its dopants' order gives it, and is positive in tension. The electrode gives only its lattice, which is relaxed in that functional without spin. The misfit is between the two crystals' lattices, each averaged to its ideal phase's symmetry. Force constants are by central differences: along all 69 directions in PBEsol, and along the soft and polar ones (13 in r²SCAN+rVV10 and 12 in the LDA) in the others, with PBEsol's between the rest. Optical permittivities and Born charges are by perturbation theory, which VASP doesn't have for meta-GGAs. So each permittivity that is labelled r²SCAN+rVV10 has that functional's structure and forces, but PBEsol's optical part and Born charges on that structure. For fields of 1 MV/cm, the atoms are relaxed at fixed strain under the field's forces on their zero-field Born charges, with the symmetry that the field leaves. Gaps are on a finer mesh through Γ. A hybrid's is for the r²SCAN+rVV10 structure, as PBEsol's gap there plus the hybrid's change from it on a coarse mesh. The dielectric-dependent hybrid is PBE0 with its share of exact exchange set to 1 over PBEsol's mean optical permittivity there.", "definitions": "Permittivities are relative and at fixed strain, for one domain with classical ions at 0 K, and have no part from moving walls, hopping defects or carriers. a, b and c are the conventional axes of the ideal rutile structure, as this cell deforms them. Where it shears them, values along a, b and c are along the three perpendicular directions that lie nearest to them. A mean is a third of the trace. A numerical range is for every force constant being 0.1 eV/Å² stiffer or softer, and a permittivity is given as over a value where a direction that carries a dipole is too flat to resolve. The permittivity between two fields is the change in electric displacement over the change in field, each applied to the relaxed cell. An axis's soft mode is the lowest transverse vibration that gives at least a tenth of the ions' permittivity along it, or else the one that gives most. Where several give about a tenth, a slight change in the forces can change which that is. Even with no strain, a film's plane can split equal vibrations, and so their share. A negative frequency is an imaginary one. A polar distortion is one that allows a polarisation which the ions on their ideal sites wouldn't, and may be only a dopant's off-centring. Shifts are from the nearest ideal sites, less the anions' mean shift. Their polarisation has no part from the electrons, and includes that of the atoms that move around a dopant or vacancy, which isn't ferroelectricity. Space groups hold within 0.012 Å, and coordinations are Hoppe's effective ones. A cell's framework is the bonds of the cations on Ti's sites, up to 1.3 times each one's mean length. The cell counts as its phase while it keeps most of the ideal framework's bonds, gains few others, and keeps roughly its shape, so it may be tilted, distorted, or rebuilt around a dopant.", "known_errors": ["Against measurements, where the first method is judged by marks that were set beforehand. In these checks alone, a cell with any polar distortion counts as having a 1/ε of 0, since none of the measured crystals is ferroelectric.", "1/ε of rutile, anatase, SnO₂ and GeO₂ at room temperature, in r²SCAN+rVV10, PBEsol and the LDA: 7 values are off by a mean 27%, 31% and 21%, or with signs −23%, −31% and −19% (mark 20%). That misses.", "1/ε of rutile, titanates and BaZrO₃ under 50 K, in r²SCAN+rVV10, PBEsol and the LDA: 6 values are off by a mean 32%, 49% and 31%, or with signs −27%, −49% and −2.7% (mark 20%). That misses.", "1/ε between undoped oxides or their axes, in r²SCAN+rVV10, PBEsol and the LDA: 20 changes are off by 23%, 24% and 26% of their mean size (mark 50%); the sign is right in 20, 20 and 20 of 20 (mark 80%). That passes. Scored again afterwards, with each polar cell's own permittivity: 20 changes are off by 24%, 26% and 26% of their mean size; the sign is right in 20, 19 and 20 of 20.", "1/ε with doping or alloying, in rutile, perovskites and MgO, where Al in rutile has only a sign, in r²SCAN+rVV10, PBEsol and the LDA: 7 changes are off by 132%, 122% and 136% of their mean size (mark 50%); the sign is right in 8, 5 and 7 of 10 (mark 80%). That misses. Scored again afterwards, with each polar cell's own permittivity: 7 changes are off by 62%, 72% and 63% of their mean size; the sign is right in 8, 6 and 7 of 10.", "Anatase's soft mode under strain, with no measurement on strained rutile, in r²SCAN+rVV10, PBEsol and the LDA: 3 changes are off by 113%, 121% and 62% of their mean size (mark 50%); the sign is right in 3, 3 and 3 of 3 (mark 100%). That misses.", "SrTiO₃'s permittivity between ±1 MV/cm at room temperature, from a fit that is probably extrapolated, and which of two directions in rutile a field lowers more, in r²SCAN+rVV10, PBEsol and the LDA: 1 value is off by 39%, 54% and 17%, or with signs 39%, 54% and 17% (mark 30%); the sign is right in 1, 1 and 1 of 1 (mark 100%). That misses.", "Undoped oxides' soft modes at room temperature, in r²SCAN+rVV10, PBEsol and the LDA: 11 values are off by a mean 17%, 27% and 15%, or with signs −14%, −27% and −9% (mark 15%). That misses.", "Lattice constants from rutile to RuO₂, IrO₂ and SnO₂, in r²SCAN+rVV10, PBEsol and the LDA: 6 changes are off by 10%, 17% and 16% of their mean size (mark 20%); the sign is right in 6, 6 and 6 of 6 (mark 100%). That passes.", "Undoped oxides' lattice constants at room temperature, in r²SCAN+rVV10, PBEsol and the LDA: 12 values are off by a mean 0.2%, 0.3% and 1.2%, or with signs −0.2%, −0.3% and −1.2% (mark 0.5%). That passes.", "Undoped oxides' optical permittivity, which for the first method is PBEsol's on its structure, in r²SCAN+rVV10, PBEsol and the LDA: 7 values are off by a mean 15%, 16% and 15%, or with signs 15%, 16% and 15% (mark 10%). That misses.", "Undoped oxides' gaps, mostly optical ones, in HSE06, the dielectric-dependent hybrid, r²SCAN+rVV10, PBEsol and the LDA: 18 values are off by a mean 8%, 6%, 29%, 42% and 40%, or with signs −2.6%, 3.0%, −29%, −42% and −40% (mark 10%); 11 changes are off by 38%, 20%, 38%, 48% and 43% of their mean size (mark 50%); the sign is right in 10, 11, 10, 9 and 10 of 11 (mark 80%). That passes.", "Undoped rutile TiO₂ is much too soft here. Its permittivity in r²SCAN+rVV10 is about 270 along a and 440 along c, against a measured 90 and 167 at room temperature, and 115 and 251 at 4 K (Samara and Peercy). So it probably turns polar too readily with strain or dopants. In PBEsol even the stress-free crystal distorts, by its vibration at (½, ½, ¼), which the real one doesn't.", "A ferroelectric cell's permittivity is that of one frozen domain. So a dopant or strain that makes it more polar can lower it here, and yet raise it at room temperature, by bringing the Curie point nearer. No such permittivity has a check against measurements.", "A finer k-mesh moved a soft mode's force constant by up to 0.1 eV/Å² in rutile, anatase and SrTiO₃, which is about 3% of a permittivity of 100, and 30% of one of 1,000. Equivalent axes can differ by as much. Four cases were repeated whole on finer meshes, which moved their gaps by under 1%.", "In the first 63 repeats in Quantum ESPRESSO, with other potentials, PBEsol's 1/ε differed by a median 3%. Soft crystals differed more: KTaO₃'s permittivity was about 330 here and 2,500 there, and BaO's 109 and 75.", "A doped cell is one arrangement, and not an average over them. So the arrangement, and the cell's shape, can decide the sign of a change, and of a trend with the share.", "The learned potential slightly favours polar forms. Of the first 135 cells that were searched again from another seed, two ended lower, by 1 and 4 meV per formula unit. "], "doubts": ["Some of these results are doubtful; see the notes after them."], "static_permittivity_normal_to_the_film": {"r²SCAN+rVV10": 62.0, "PBEsol": 60.9, "LDA": 61.6}, "static_permittivity_along_a_b_c": {"r²SCAN+rVV10": [62.3, 62.3, 45.9], "PBEsol": [58.9, 58.9, 43.2], "LDA": [59.8, 59.8, 44.3]}, "mean_static_permittivity": {"r²SCAN+rVV10": 56.8, "PBEsol": 53.7, "LDA": 54.7}, "principal_static_permittivities": {"r²SCAN+rVV10": [45.5, 62.3, 62.7], "PBEsol": [42.5, 57.0, 61.5], "LDA": [43.4, 58.1, 62.4]}, "optical_permittivity_along_a_b_c": {"PBEsol on the r²SCAN+rVV10 structure": [6.88, 6.88, 6.97], "PBEsol": [6.8, 6.8, 6.86], "LDA": [6.92, 6.92, 6.96]}, "normal to the film": {"static_permittivity's_numerical_range": {"r²SCAN+rVV10": [60.3, 63.9], "PBEsol": [59.1, 63.0], "LDA": [59.6, 63.9]}, "permittivity_between_fields_of_±1_MV_per_cm": {"r²SCAN+rVV10": 61.8, "PBEsol": 60.9, "LDA": 61.7}, "polarisation_gained_in_each_field_uC_per_cm2": {"r²SCAN+rVV10": [5.36, 5.4], "PBEsol": [5.29, 5.31], "LDA": [5.28, 5.46]}, "energy_stored_in_each_field_J_per_cm3": {"r²SCAN+rVV10": [2.65, 2.67], "PBEsol": [2.62, 2.64], "LDA": [2.63, 2.74]}}, "soft_mode_along_a_b_c_per_cm": {"r²SCAN+rVV10": [136, 136, 214], "PBEsol": [127, 127, 200], "LDA": [122, 122, 202]}, "its_share_of_the_ions'_permittivity": {"r²SCAN+rVV10": [0.15, 0.15, 0.1], "PBEsol": [0.13, 0.13, 0.11], "LDA": [0.11, 0.11, 0.11]}, "the_cell's_lowest_and_highest_optical_vibration_per_cm": {"PBEsol": [60, 854]}, "gap_eV": {"r²SCAN+rVV10": 2.47, "PBEsol": 2.14, "LDA": 2.11, "HSE06": 3.67, "dielectric-dependent hybrid": 3.43}, "dielectric-dependent_hybrid's_share_of_exact_exchange": 0.145, "space_group": {"r²SCAN+rVV10": "Cm, with a polar distortion", "PBEsol": "Cm, with a polar distortion", "LDA": "Cm, with a polar distortion"}, "a_b_c_A": {"r²SCAN+rVV10": [4.47, 4.47, 3.161], "PBEsol": [4.47, 4.47, 3.154], "LDA": [4.433, 4.433, 3.14]}, "angles_deg": {"r²SCAN+rVV10": [88.8, 88.8, 89.9], "PBEsol": [88.8, 88.8, 89.7], "LDA": [88.9, 88.9, 90.1]}, "volume_per_formula_unit_A3": {"r²SCAN+rVV10": 31.55, "PBEsol": 31.51, "LDA": 30.83}, "mean_polar_shift_of_Ti_along_a_b_c_A": {"r²SCAN+rVV10": [0.025, 0.025, 0.221], "PBEsol": [0.026, 0.026, 0.235], "LDA": [0.022, 0.022, 0.221]}, "polarisation_of_the_ions'_shifts_by_formal_charges_uC_per_cm2": {"r²SCAN+rVV10": 47.9, "PBEsol": 50.3, "LDA": 48.3}, "as_a_film": {"normal_along_a_b_c": [0.71, 0.71, -0.02], "electrode's_a_c_A": {"r²SCAN+rVV10": [4.474, 3.161], "PBEsol": [4.472, 3.154], "LDA": [4.44, 3.14]}, "strain_of_a_c_that_sets_the_plane_percent": {"r²SCAN+rVV10": [-1.44, 8.2], "PBEsol": [-1.72, 8.28], "LDA": [-1.48, 8.46]}, "mean_stress_in_the_plane_GPa": {"r²SCAN+rVV10": 11.1, "PBEsol": 9.2, "LDA": 11.5}, "energy_over_the_stress-free_cell_meV_per_formula_unit": {"r²SCAN+rVV10": 201.3, "PBEsol": 186.5, "LDA": 215.3}}, "what_explains_them_in_r²SCAN+rVV10": {"by_element": {"Ti": {"mean_bond_A": 1.928, "shortest_bond_A": 1.778, "coordination": 4.9, "largest_shift_A": 0.29, "mean_PBEsol_born_charge_along_a_b_c_e": [6.01, 6.01, 5.99]}, "Si": {"mean_bond_A": 1.765, "shortest_bond_A": 1.7, "coordination": 4.8, "largest_shift_A": 0.36, "mean_PBEsol_born_charge_along_a_b_c_e": [4.82, 4.82, 4.86]}, "O": {"largest_shift_A": 0.31, "mean_PBEsol_born_charge_along_a_b_c_e": [-2.93, -2.93, -2.92]}}, "framework's_bonds": {"ideal": 48, "lost": 1, "new": 0}, "valence_edge": {"over_the_mean_potential_at_the_oxygen_cores_eV": 122.78, "elements'_shares": {"O": 0.99}}, "conduction_edge": {"over_the_mean_potential_at_the_oxygen_cores_eV": 125.25, "elements'_shares": {"Ti": 0.93, "O": 0.06}}}, "changes": {"from": "rutile TiO₂ with 1 Si for Ti in 8 formula units, as a (110) film at 0% biaxial strain", "1000 over the static permittivity normal to the film": {"r²SCAN+rVV10": 3.3, "PBEsol": 3.4, "LDA": 3.3, "methods_agree_on_the_sign": "yes"}, "1000 over the mean static permittivity": {"r²SCAN+rVV10": 7.2, "PBEsol": 9.4, "LDA": 7.7, "methods_agree_on_the_sign": "yes"}, "the permittivity between fields of ±1 MV/cm normal to the film": {"r²SCAN+rVV10": -18.5, "PBEsol": -15.8, "LDA": -19.6, "methods_agree_on_the_sign": "yes"}, "the gap, in eV": {"r²SCAN+rVV10": 0.25, "PBEsol": 0.28, "LDA": 0.3, "HSE06": 0.24, "dielectric-dependent hybrid": 0.29, "methods_agree_on_the_sign": "yes"}}, "r²SCAN+rVV10_structure": {"cell_A": [[4.472, 4.472, 0.187], [4.465, -4.465, 0.0], [-4.473, -0.008, -6.415]], "fractional_positions": {"Ti": "0.3604 0.8640 0.7281; 0.8840 0.3650 0.7300; 0.2442 0.2340 0.4681; 0.6018 0.1134 0.2267; 0.9755 0.9876 0.9751; 0.7272 0.7383 0.4766; 0.5164 0.4924 0.9849", "Si": "0.1417 0.6094 0.2188", "O": "0.3971 0.1837 0.7625; 0.3971 0.5788 0.7625; 0.0504 0.7716 0.5433; 0.4049 0.7333 0.4666; 0.1321 0.3409 0.2568; 0.1321 0.9158 0.2568; 0.2066 0.5068 0.0136; 0.8549 0.0781 0.7585; 0.8549 0.6804 0.7585; 0.5595 0.2520 0.5040; 0.9648 0.2593 0.5187; 0.6286 0.4323 0.2612; 0.2963 0.0002 0.0005; 0.7026 0.0101 0.0202; 0.6286 0.8289 0.2612; 0.8382 0.5236 0.0472"}}, "notes_on_the_results": {"doubts": ["The dopants have one of several orientations to the film, the same at every strain. In the stress-free cell, PBEsol's permittivity is 77.4 normal to this plane, and 77.4 to 101 over the planes that are equivalent without dopants or distortions.", "In r²SCAN+rVV10, PBEsol and the LDA the cell is polar, so its permittivity may be a frozen ferroelectric's, and far from that at room temperature."]}, "run_times": ["a search with the learned potential PET-MAD, 3 runs (12 to 24 atoms): 35 to 192 s each on 16 vCPUs (AMD EPYC, Intel Xeon).", "PBEsol relaxation in VASP, 7 runs (12 to 24 atoms): 188 to 736 s each on 16 vCPUs (AMD EPYC, Intel Xeon).", "PBEsol forces on displaced atoms in VASP, 12 runs (24 atoms): 578 to 1,161 s each on 16 vCPUs (AMD EPYC, Intel Xeon).", "r²SCAN+rVV10 relaxation in VASP, 3 runs (12 to 24 atoms): 661 to 990 s each on 16 vCPUs (AMD EPYC).", "PBEsol permittivity and Born charges by perturbation theory in VASP, 3 runs (24 atoms): 1,000 to 1,327 s each on 16 vCPUs (AMD EPYC).", "r²SCAN+rVV10 forces on displaced atoms in VASP, 11 runs (24 atoms): 655 to 984 s each on 16 vCPUs (AMD EPYC).", "r²SCAN+rVV10 relaxation under constant forces in VASP, 2 runs (24 atoms): 1,114 to 1,296 s each on 16 vCPUs (AMD EPYC).", "r²SCAN+rVV10 levels on a fine mesh in VASP (24 atoms): 584 s on 16 vCPUs (AMD EPYC).", "PBEsol relaxation under constant forces in VASP, 2 runs (24 atoms): 233 to 307 s each on 16 vCPUs (AMD EPYC).", "PBEsol levels on a fine mesh in VASP, 3 runs (24 atoms): 146 to 288 s each on 16 vCPUs (AMD EPYC, Intel Xeon).", "LDA relaxation in VASP, 3 runs (12 to 24 atoms): 269 to 499 s each on 16 vCPUs (AMD EPYC, Intel Xeon).", "LDA forces on displaced atoms in VASP, 5 runs (24 atoms): 231 to 835 s each on 16 vCPUs (AMD EPYC, Intel Xeon).", "LDA permittivity and Born charges by perturbation theory in VASP (24 atoms): 696 s on 16 vCPUs (Intel Xeon).", "LDA relaxation under constant forces in VASP, 2 runs (24 atoms): 285 to 342 s each on 16 vCPUs (AMD EPYC).", "LDA levels on a fine mesh in VASP (24 atoms): 293 s on 16 vCPUs (AMD EPYC).", "HSE06 single point in VASP, 2 runs (24 atoms): 583 to 632 s each on 32 vCPUs (AMD EPYC).", "dielectric-dependent hybrid single point in VASP (24 atoms): 610 s on 32 vCPUs (AMD EPYC)."]}